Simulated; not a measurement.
{"formula": "Rb3Al2(PO4)3", "space_group": "Cmc2_1", "property": "Bader charges", "method": {"name": "r²SCAN, with Bader's analysis of the density", "program": "our DFT code", "known_error": "In our tests on over 100 crystals, our DFT code's and VASP's mean charges of an element differed by 0.01 e in the median, and by about 0.3 e at most, in perchlorates, where our DFT code's match a calculation with all the electrons."}, "notes": ["Sites are numbered by element in the order of the structure's list, and are given only where an element's atoms differ by 0.05 e or more.", "A Bader charge is not an oxidation state: in a salt it's usually smaller, and in an alloy it also counts how the atoms share the space.", "Our own script averages the atoms' charges, and gives any maximum of the density on a bond between two like atoms of a non-metal or metalloid to those atoms.", "The remaining notes are on the crystal's structure and ground state.", "A real form can lie above another if it is made at high pressure or temperature. DFT can also misrank two forms, as r²SCAN puts rutile above anatase, and hcp Co above bcc.", "The gap in r²SCAN is typically 20 to 30% too narrow, by our tests."], "caution": "The crystal's structure or ground state is in some doubt; see the notes after the results.", "values": {"mean_charges_e": {"Rb": 0.9, "Al": 2.59, "P": 3.88, "O": -1.63}, "charges_of_unlike_sites_e": {"P1": 3.85, "P2": 3.9, "O1": -1.59, "O2": -1.58, "O3": -1.65, "O4": -1.58, "O5": -1.66, "O6": -1.65, "O7": -1.65}, "mean_basin_volumes_Å3": {"Rb": 26.8, "Al": 3.5, "P": 2.8, "O": 18.2}}, "structure": {"cell": {"a": 17.154, "b": 8.56, "c": 8.904}, "sites": [["Rb", "4a", 0, 0.1457, 0], ["Rb", "8b", 0.1137, 0.4482, 0.307], ["Al", "8b", 0.1675, 0.1565, 0.6539], ["P", "4a", 0, 0.2704, 0.5912], ["P", "8b", 0.2053, 0.1687, 0.9912], ["O", "4a", 0, 0.1938, 0.4387], ["O", "4a", 0, 0.4468, 0.5887], ["O", "8b", 0.0713, 0.2108, 0.6893], ["O", "8b", 0.1541, 0.3068, 0.0186], ["O", "8b", 0.1688, 0.0195, 0.059], ["O", "8b", 0.2111, 0.3115, 0.5561], ["O", "8b", 0.2181, 0.1332, 0.8221]], "relaxed_in": "r²SCAN", "starting_structure": "a measured one from the Crystallography Open Database"}, "ground_state": {"method": "r²SCAN", "program": "our DFT code", "energy_above_hull_meV_per_atom": 6, "magnetic_order": "none"}, "notes_on_the_results": {"notes": ["The basins leave out 4% of the cell, where the density is under 0.001 electrons per bohr³.", "The remaining notes are on the crystal's structure and ground state.", "The crystal lies 6 meV per atom above another structure of this formula, one built by analogy with a form of Tl₃Al₂P₃O₁₂, in space group Pnma."]}, "run_times": {"this_property": ["Our DFT code, r²SCAN single point with Bader charges (40 atoms, 72 k-points): 36 s on 16 vCPUs (AMD EPYC)."]}}